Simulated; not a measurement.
{"formula": "YZr", "space_group": "Pbcm", "property": "orbital make-up of the electronic states", "method": {"name": "r²SCAN, with Löwdin's projections of the states", "program": "our DFT code", "known_error": "In our tests on 61 crystals, our DFT code and VASP agreed within 0.05 eV on a centre and 1 point on a share nine times in ten, but another choice of orbitals often changes a share by 10 to 60% of itself, and typically moves a centre by 0.1 eV, or by 0.3 for an early metal's d and 0.7 for a metal's p."}, "notes": ["Our DFT code projects the states on free atoms' orbitals, made orthogonal by Löwdin's method, and our own script averages over energy, so counts and shares are approximate.", "A shell's centre is the mean energy of the middle 80% of its filled states, over all its element's atoms, and its marks are the means around their 10% and 90% points. Its count includes its share of the bonds, so a formally empty shell has one too.", "Energies are from the Fermi level, and states are counted down to −17 eV. A shell may have gaps between its marks, so its centre is a mean and needn't be a level. Weight in a distant band can pull a mark far out, and the centre too.", "Densities of states are of both spins, and are converged to about 5%, except beside narrow peaks and in dips. Those at the Fermi level are averaged over about 0.1 eV, so beside a steep edge they take in its tail.", "The rest of the states lies in shells that aren't named, such as most elements' outer s, or in no orbital, as between the atoms. Most metals' empty p shells aren't projected on, so their neighbours' counts and shares take in part of that weight.", "The d shell of Y is wide enough to take in part of the neighbours' states, so its weight in the filled states and at the Fermi level can be too high."], "caution": "The crystal's structure or ground state is in some doubt; see the notes after the results.", "structure": {"cell": {"a": 7.722, "b": 5.608, "c": 5.26}, "sites": [["Y", "4d", 0.1574, 0.0279, 0.25], ["Zr", "4d", 0.4129, 0.5771, 0.25]], "relaxed_in": "r²SCAN", "starting_structure": "a calculated one from the Open Quantum Materials Database"}, "values": {"filled_shells": {"Y 4d": {"electrons_per_atom": 2.0, "centre_eV": -1.07, "lower_mark_eV": -2.3, "upper_mark_eV": -0.2}, "Zr 4d": {"electrons_per_atom": 3.1, "centre_eV": -1.22, "lower_mark_eV": -2.3, "upper_mark_eV": -0.3}}, "states_at_the_fermi_level_per_eV_per_atom": 0.89, "mean_states_per_eV_per_atom_in_ranges_from_the_fermi_level": {"−1.5 to 0 eV": 1.25, "−0.3 to 0 eV": 1.07, "0 to 0.3 eV": 0.96, "0 to 1.5 eV": 1.33}, "shares_at_the_fermi_level_percent": {"Zr 4d": 43, "Y 4d": 42, "the rest": 15}, "states_at_the_fermi_level_per_eV_per_atom_of_its_element": {"Y 4d": 0.75, "Zr 4d": 0.77}}, "ground_state": {"method": "r²SCAN", "program": "our DFT code", "energy_above_hull_meV_per_atom": 64, "magnetic_order": "ferromagnetic"}, "notes_on_the_results": {"notes": ["Within 1.5 eV of the Fermi level the density of states, per eV and atom and averaged over about 0.1 eV, is highest (1.76) at +1.00 eV. Within 1.5 eV of the Fermi level it is lowest (0.89) at the Fermi level.", "The remaining notes are on the crystal's structure and ground state.", "Learned potentials relaxed some other structures of this formula and put them higher, and DFT didn't calculate them, so one may still be lower.", "DFT often gives a metal weak moments that the real one lacks, so this one's may not be real."]}, "run_times": {"this_property": ["Our DFT code, r²SCAN single point with density of states (8 atoms, 245 k-points, 1,404-point k-mesh for the density of states, spin-polarised): 49 s on 16 vCPUs (AMD EPYC)."]}}